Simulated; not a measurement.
{"formula": "HfTiAg4", "space_group": "P4/mmm", "property": "orbital make-up of the electronic states", "method": {"name": "r²SCAN, with Löwdin's projections of the states", "program": "our DFT code", "known_error": "In our tests on 61 crystals, our DFT code and VASP agreed within 0.05 eV on a centre and 1 point on a share nine times in ten, but another choice of orbitals often changes a share by 10 to 60% of itself, and typically moves a centre by 0.1 eV, or by 0.3 for an early metal's d and 0.7 for a metal's p."}, "notes": ["Our DFT code projects the states on free atoms' orbitals, made orthogonal by Löwdin's method, and our own script averages over energy, so counts and shares are approximate.", "A shell's centre is the mean energy of the middle 80% of its filled states, over all its element's atoms, and its marks are the means around their 10% and 90% points. Its count includes its share of the bonds, so a formally empty shell has one too.", "Energies are from the Fermi level, and states are counted down to −12 eV, or −17 for Hf 5d and Ti 3d. A shell may have gaps between its marks, so its centre is a mean and needn't be a level. Weight in a distant band can pull a mark far out, and the centre too.", "Densities of states are of both spins, and are converged to about 5%, except beside narrow peaks and in dips. Those at the Fermi level are averaged over about 0.1 eV, so beside a steep edge they take in its tail.", "The rest of the states lies in shells that aren't named, such as most elements' outer s, or in no orbital, as between the atoms. Most metals' empty p shells aren't projected on, so their neighbours' counts and shares take in part of that weight.", "These states are calculated without spin–orbit coupling, which would split Hf 5d.", "The remaining notes are on the crystal's structure and ground state.", "r²SCAN can give a metal moments that are too large, or that the real one lacks, and can choose the wrong order."], "values": {"filled_shells": {"Hf 5d": {"electrons_per_atom": 3.2, "centre_eV": -2.54, "lower_mark_eV": -6.4, "upper_mark_eV": -0.5}, "Ti 3d": {"electrons_per_atom": 2.9, "centre_eV": -1.63, "lower_mark_eV": -5.5, "upper_mark_eV": -0.3}, "Ag 4d": {"electrons_per_atom": 9.7, "centre_eV": -5.62, "lower_mark_eV": -6.6, "upper_mark_eV": -4.5}}, "states_at_the_fermi_level_per_eV_per_atom": 0.34, "mean_states_per_eV_per_atom_in_ranges_from_the_fermi_level": {"−1.5 to 0 eV": 0.49, "−0.3 to 0 eV": 0.31, "0 to 0.3 eV": 0.44, "0 to 1.5 eV": 1.01}, "shares_at_the_fermi_level_percent": {"Ti 3d": 44, "Hf 5d": 32, "Ag 4d": 6, "the rest": 17}, "states_at_the_fermi_level_per_eV_per_atom_of_its_element": {"Hf 5d": 0.66, "Ti 3d": 0.91, "Ag 4d": 0.032}}, "structure": {"cell": {"a": 3.459, "c": 8.892}, "sites": [["Hf", "1a", 0, 0, 0], ["Ti", "1d", 0.5, 0.5, 0.5], ["Ag", "2g", 0, 0, 0.3366], ["Ag", "2h", 0.5, 0.5, 0.1757]], "relaxed_in": "r²SCAN", "starting_structure": "a calculated one from the Open Quantum Materials Database"}, "ground_state": {"method": "r²SCAN", "program": "our DFT code", "energy_above_hull_meV_per_atom": 90, "magnetic_order": "ferromagnetic"}, "notes_on_the_results": {"notes": ["Within 1.5 eV of the Fermi level the density of states, per eV and atom and averaged over about 0.1 eV, is highest (1.70) at +1.00 eV. Within 1.5 eV of the Fermi level it is lowest (0.29) at −0.15 eV."]}, "run_times": {"this_property": ["Our DFT code, r²SCAN single point with density of states (6 atoms, 400 k-points, 2,888-point k-mesh for the density of states, spin-polarised): 41 s on 16 vCPUs (Intel Xeon)."]}}